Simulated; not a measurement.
{"formula": "Ba4Cu11Te8S2", "space_group": "Pm", "property": "Bader charges", "method": {"name": "r²SCAN, with Bader's analysis of the density", "program": "our DFT code", "known_error": "In our tests on over 100 crystals, our DFT code's and VASP's mean charges of an element differed by 0.01 e in the median, and by about 0.3 e at most, in perchlorates, where our DFT code's match a calculation with all the electrons."}, "notes": ["Sites are numbered by element in the order of the structure's list, and are given only where an element's atoms differ by 0.05 e or more.", "A Bader charge is not an oxidation state: in a salt it's usually smaller, and in an alloy it also counts how the atoms share the space.", "Our own script averages the atoms' charges, and gives any maximum of the density on a bond between two like atoms of a non-metal or metalloid to those atoms.", "Electrons between the atoms, as in an electride, count as an atom's unless the density has a maximum there.", "The values leave out spin–orbit coupling."], "values": {"mean_charges_e": {"Ba": 1.41, "Cu": 0.2, "Te": -0.67, "S": -1.26}, "charges_of_unlike_sites_e": {"Cu1": 0.19, "Cu2": 0.16, "Cu3": 0.16, "Cu4": 0.15, "Cu5": 0.22, "Cu6": 0.27, "Cu7": 0.25, "Cu8": 0.14, "Cu9": 0.14, "Cu10": 0.27, "Cu11": 0.26, "Te1": -0.56, "Te2": -0.53, "Te3": -0.56, "Te4": -0.57, "Te5": -0.85, "Te6": -0.76, "Te7": -0.73, "Te8": -0.78}, "mean_basin_volumes_Å3": {"Ba": 26.9, "Cu": 13.9, "Te": 34.4, "S": 28.3}}, "structure": {"cell": {"a": 9.596, "b": 4.297, "c": 14.352, "beta": 90.01}, "sites": [["Ba", "1a", 0, 0, 0], ["Ba", "1a", 0.0332, 0, 0.3228], ["Ba", "1a", 0.4936, 0, 0.8213], ["Ba", "1a", 0.5348, 0, 0.5072], ["Cu", "1a", 0.1263, 0, 0.7562], ["Cu", "1a", 0.3904, 0, 0.2581], ["Cu", "1a", 0.641, 0, 0.0706], ["Cu", "1a", 0.8906, 0, 0.5741], ["Cu", "1b", 0.025, 0.5, 0.6048], ["Cu", "1b", 0.2709, 0.5, 0.1788], ["Cu", "1b", 0.2651, 0.5, 0.6756], ["Cu", "1b", 0.4985, 0.5, 0.077], ["Cu", "1b", 0.5331, 0.5, 0.2512], ["Cu", "1b", 0.7613, 0.5, 0.1494], ["Cu", "1b", 0.7679, 0.5, 0.6629], ["Te", "1a", 0.1824, 0, 0.5741], ["Te", "1a", 0.3446, 0, 0.0744], ["Te", "1a", 0.6868, 0, 0.2554], ["Te", "1a", 0.848, 0, 0.7537], ["Te", "1b", 0.2037, 0.5, 0.8531], ["Te", "1b", 0.3193, 0.5, 0.3627], ["Te", "1b", 0.712, 0.5, 0.966], ["Te", "1b", 0.8251, 0.5, 0.4728], ["S", "1b", 0.0161, 0.5, 0.1629], ["S", "1b", 0.5136, 0.5, 0.6626]], "relaxed_in": "r²SCAN", "starting_structure": "a calculated one from the Materials Project"}, "ground_state": {"method": "r²SCAN", "program": "our DFT code", "energy_above_hull_meV_per_atom": 0, "magnetic_order": "none"}, "notes_on_the_results": {"notes": ["The remaining notes are on the crystal's structure and ground state.", "The ground state's Fermi level lies about 0.5 eV below a gap of about 0.6 eV, with 1 hole between them for every 25 atoms."]}, "run_times": {"this_property": ["Our DFT code, r²SCAN single point with Bader charges (25 atoms, 144 k-points): 2.4 min on 16 vCPUs (Intel Xeon)."]}}